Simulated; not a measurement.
{"material": "amorphous SiO₂/largely crystalline HfO₂ with an oxide layer of 50% La and 50% Zr", "family": "dipole layers between amorphous silica and largely crystalline hafnia", "design": {"dopant": "Zr", "codopant": "La", "share": 50}, "added_cations_1e14_per_cm2": {"La": 3.63, "Zr": 3.63}, "method": "Learned potentials made this structure. NEP89 quenched the two films, and PET-MAD relaxed them, and then, with every mass set to 25 u, melted the middle of the stack at 5000 K, held it at 3200 K for 4.5 ps, cooled it to 1400 K in 9 ps and then to 100 K, and relaxed it. r²SCAN at 500 eV (PAW, Γ point, dipole correction) then relaxed it for up to 12 steps, towards 0.12 eV/Å. Atoms tagged 0 stayed where the potentials put them, and those tagged 2 moved as one body. The undoped stacks' and crystalline oxides' values were calculated beforehand in the DFT code, with the same PAW files. A threshold shift is the vacuum step of a blank, which is the same stack with a layer of HfO₂, less this stack's.", "check_against_measurements": "This method missed its check: for six elements, differences between mean shifts were 0.32 V off, where 0.25 was allowed and predicting no change gives 0.44. That supports a large change's direction, and not its size. The other quantities are unchecked. No measured shift was compared for Zr.", "limits": "There is no silicon channel, gate metal or fixed charge, and the layer was put at the interface by hand. The potentials have no explicit long-range electrostatics. PET-MAD's energies favour large dipoles more than r²SCAN's do, so it probably exaggerates differences between layers. The slab's free faces can set its gap. The melt's height is fixed by an assumed volume for each oxide, which the added thickness mostly repeats.", "note": "This is one small glass. Its step scatters from glass to glass by 0.6 to 1.2 V, depending on the layer, so only the mean of many is a prediction. A state's shares are as the DFT code divides it among the atoms, and another division would give other shares.", "zero_of_the_shifts": "The blank only adds HfO₂ to HfO₂, which should shift nothing, yet its vacuum step lies 0.26 ± 0.05 V from that of the stack with no layer, for an unknown cause. So the zero of these shifts is unsure by about that much, and those from the blank were mostly more negative than the measured ones.", "threshold_shift_of_all_cells_V": {"mean": -0.437, "standard_error": 0.067, "cells": 128, "mean_from_the_stack_with_no_layer": -0.173}, "r2SCAN": {"vacuum_step_hafnia_less_silica_eV": -0.715, "slab_gap_eV": 4.521, "highest_filled_state_shares": {"O": 0.95, "Si": 0.0, "Hf": 0.02, "Zr": 0.01, "La": 0.02}, "lowest_empty_state_shares": {"O": 0.39, "Si": 0.0, "Hf": 0.6, "Zr": 0.0, "La": 0.0}, "threshold_shift_V": -0.893, "largest_force_left_eV_per_angstrom": 0.062, "dopants": {"La": {"effective_coordination_number": 5.44, "oxygen_bond_angstrom": 2.407, "share_of_its_oxygens_on_Si": 0.32, "share_of_its_oxygens_on_Hf": 0.58}, "Zr": {"effective_coordination_number": 4.67, "oxygen_bond_angstrom": 2.026, "share_of_its_oxygens_on_Si": 0.21, "share_of_its_oxygens_on_Hf": 0.58}}, "Si_O_Si_bridges": 44, "oxygens_on_one_Si": 9, "O_O_bonds": 0}, "structure_from_the_learned_potentials": {"cell_angstrom": [10.5, 10.5, 29.0], "elements": "O O O Si O Si O Si O O O Si Si O Si O Si O O Si O O O Si Si O O O Si Si O Si O Si O Si O Si O Si O O Si O Si O O O O Si O O O O O O O O O O Si O Si O Si O O O O O Si O Hf Hf O Hf O O O O O O Hf O Hf Hf O Hf O Hf O O O O O Hf Hf Hf O O Hf O Hf O O O O Hf Hf O O O Hf O O O Hf O O Hf O O O Hf O O O O O O Hf O Hf O O O Hf O O Hf O O Hf O Zr Zr La O O O O O Zr O O La O O O O O La La O Zr O", "tags": "1110100110100011111010010000001110010101011001001011010100111100100011102221121221221211112211121112121211212121221211222122212121112122121212211111111111111111111111", "positions_angstrom": [[2.684, 5.778, 9.773], [3.989, 1.636, 11.741], [4.35, 0.187, 9.571], [3.048, 6.274, 8.322], [5.864, 6.337, 10.101], [3.704, 4.766, 5.857], [3.866, 1.414, 7.367], [4.237, 0.168, 11.174], [0.702, 5.125, 11.199], [5.513, 8.206, 5.242], [6.552, 5.35, 12.607], [8.765, 9.824, 6.175], [5.03, 0.634, 8.184], [2.208, 0.648, 5.418], [1.887, 8.677, 11.389], [5.754, 10.183, 11.7], [5.684, 7.416, 8.88], [7.147, 7.807, 11.858], [8.408, 1.579, 9.707], [8.962, 6.721, 6.366], [1.968, 2.604, 13.418], [8.94, 5.704, 7.646], [10.147, 10.12, 5.33], [2.227, 5.685, 11.301], [7.987, 1.631, 8.162], [7.657, 6.452, 5.396], [0.04, 3.918, 8.803], [5.44, 9.821, 7.293], [5.764, 9.775, 5.686], [8.961, 4.293, 8.442], [3.122, 9.649, 11.812], [6.895, 9.169, 11.047], [0.285, 0.232, 9.914], [3.611, 1.467, 5.767], [2.461, 5.691, 5.254], [6.048, 6.588, 11.728], [8.666, 0.412, 7.365], [9.822, 9.647, 10.728], [1.766, 6.825, 7.501], [0.739, 9.451, 8.94], [6.324, 6.992, 7.44], [8.095, 4.183, 9.836], [3.077, 2.986, 12.265], [6.371, 1.542, 8.234], [6.106, 6.777, 5.834], [8.33, 9.94, 11.225], [8.414, 3.063, 7.512], [5.112, 5.533, 5.431], [1.931, 8.702, 9.76], [1.471, 6.856, 5.892], [6.403, 8.765, 9.539], [9.886, 8.605, 9.432], [4.819, 0.511, 5.09], [3.231, 4.657, 12.026], [8.879, 8.308, 6.771], [4.428, 3.154, 13.468], [3.632, 4.993, 7.478], [3.628, 3.132, 5.444], [2.14, 7.182, 11.988], [9.866, 3.013, 11.304], [8.349, 10.144, 16.311], [6.823, 5.81, 18.092], [1.202, 9.896, 5.837], [1.726, 8.403, 5.357], [8.343, 2.808, 10.749], [1.096, 9.805, 7.441], [4.09, 7.516, 8.521], [7.354, 10.024, 5.358], [7.452, 2.593, 12.038], [1.977, 2.893, 10.791], [0.608, 3.66, 10.419], [10.402, 6.494, 5.624], [4.192, 9.432, 23.476], [9.449, 9.427, 23.488], [5.339, 0.679, 23.91], [3.285, 9.49, 19.728], [3.22, 7.528, 16.357], [0.412, 2.427, 22.091], [4.168, 5.839, 18.037], [5.664, 5.931, 22.091], [5.335, 4.182, 23.905], [3.135, 5.728, 14.476], [4.188, 5.929, 23.475], [8.195, 2.428, 21.905], [2.816, 9.55, 16.157], [1.53, 0.679, 22.373], [6.937, 4.2, 20.304], [2.886, 5.497, 16.434], [1.873, 2.366, 18.281], [7.92, 5.954, 19.735], [0.415, 9.429, 22.092], [8.19, 5.931, 21.904], [4.283, 9.656, 17.694], [9.353, 4.559, 19.292], [4.434, 2.457, 18.096], [1.524, 7.678, 22.369], [5.462, 4.184, 18.233], [3.258, 2.317, 19.781], [6.992, 7.763, 20.261], [2.898, 0.684, 23.848], [0.651, 0.672, 18.222], [0.092, 7.674, 23.903], [3.158, 6.042, 19.804], [5.334, 7.68, 23.906], [4.424, 0.623, 19.973], [7.112, 0.554, 15.773], [8.153, 0.68, 23.866], [3.811, 7.659, 14.096], [4.189, 2.429, 23.477], [7.09, 2.839, 18.136], [2.938, 5.926, 21.886], [10.01, 2.194, 18.985], [1.526, 4.177, 22.37], [2.943, 9.44, 21.888], [1.704, 4.131, 20.244], [5.67, 9.432, 22.096], [8.236, 2.666, 19.723], [1.609, 5.901, 18.325], [2.895, 4.18, 23.844], [9.446, 2.425, 23.487], [0.41, 5.926, 22.087], [10.131, 9.698, 19.265], [8.149, 7.68, 23.861], [6.78, 4.18, 22.387], [0.092, 4.176, 23.905], [7.638, 9.34, 17.682], [2.942, 2.427, 21.887], [1.648, 0.747, 16.168], [2.896, 7.681, 23.838], [7.456, 0.685, 20.003], [8.269, 9.276, 19.719], [9.851, 6.309, 14.002], [9.444, 5.925, 23.486], [1.313, 4.12, 16.44], [8.148, 4.178, 23.861], [8.198, 9.437, 21.905], [0.66, 3.978, 18.566], [0.096, 0.676, 23.908], [1.745, 7.684, 20.248], [6.784, 0.68, 22.39], [1.82, 0.647, 20.175], [5.669, 2.43, 22.097], [6.779, 7.68, 22.388], [0.26, 7.578, 16.594], [0.549, 7.812, 18.542], [1.113, 2.491, 15.163], [5.568, 7.636, 17.222], [1.853, 8.63, 14.462], [9.291, 7.366, 19.315], [4.255, 4.212, 19.922], [9.824, 2.738, 14.676], [4.698, 7.199, 12.36], [10.408, 7.974, 14.716], [8.817, 9.132, 15.143], [9.596, 0.451, 16.93], [5.915, 0.799, 17.937], [6.839, 3.631, 14.644], [4.612, 4.346, 16.236], [5.472, 6.842, 14.998], [1.863, 9.41, 18.12], [4.253, 7.741, 19.737], [6.193, 1.606, 13.76], [8.78, 4.393, 13.474], [0.354, 9.096, 11.918], [5.257, 4.811, 14.293], [4.331, 9.523, 14.876]]}, "structure_after_r2SCAN": {"cell_angstrom": [10.5, 10.5, 29.0], "elements": "O O O Si O Si O Si O O O Si Si O Si O Si O O Si O O O Si Si O O O Si Si O Si O Si O Si O Si O Si O O Si O Si O O O O Si O O O O O O O O O O Si O Si O Si O O O O O Si O Hf Hf O Hf O O O O O O Hf O Hf Hf O Hf O Hf O O O O O Hf Hf Hf O O Hf O Hf O O O O Hf Hf O O O Hf O O O Hf O O Hf O O O Hf O O O O O O Hf O Hf O O O Hf O O Hf O O Hf O Zr Zr La O O O O O Zr O O La O O O O O La La O Zr O", "tags": "1110100110100011111010010000001110010101011001001011010100111100100011102221121221221211112211121112121211212121221211222122212121112122121212211111111111111111111111", "positions_angstrom": [[2.652, 5.808, 9.768], [3.946, 1.656, 11.697], [4.321, 0.182, 9.55], [3.048, 6.274, 8.322], [5.902, 6.324, 10.025], [3.704, 4.766, 5.857], [3.866, 1.414, 7.367], [4.193, 0.184, 11.15], [0.676, 5.138, 11.187], [5.513, 8.206, 5.242], [6.414, 5.375, 12.511], [8.765, 9.824, 6.175], [5.03, 0.634, 8.184], [2.208, 0.648, 5.418], [1.821, 8.713, 11.383], [5.704, 10.202, 11.678], [5.682, 7.435, 8.859], [7.094, 7.828, 11.837], [8.403, 1.592, 9.706], [8.962, 6.721, 6.366], [1.826, 2.658, 13.276], [8.94, 5.704, 7.646], [10.147, 10.12, 5.33], [2.19, 5.72, 11.292], [7.987, 1.631, 8.162], [7.657, 6.452, 5.396], [0.04, 3.918, 8.803], [5.44, 9.821, 7.293], [5.764, 9.775, 5.686], [8.961, 4.293, 8.442], [3.072, 9.674, 11.793], [6.848, 9.192, 11.033], [0.248, 0.261, 9.894], [3.611, 1.467, 5.767], [2.461, 5.691, 5.254], [5.979, 6.631, 11.638], [8.666, 0.412, 7.365], [9.763, 9.686, 10.692], [1.766, 6.825, 7.501], [0.706, 9.475, 8.932], [6.324, 6.992, 7.44], [8.103, 4.198, 9.835], [3.012, 3.01, 12.202], [6.371, 1.542, 8.234], [6.106, 6.777, 5.834], [8.276, 9.967, 11.198], [8.414, 3.063, 7.512], [5.112, 5.533, 5.431], [1.887, 8.724, 9.757], [1.471, 6.856, 5.892], [6.376, 8.792, 9.52], [9.841, 8.641, 9.403], [4.819, 0.511, 5.09], [3.219, 4.692, 11.993], [8.879, 8.308, 6.771], [4.268, 3.151, 13.462], [3.632, 4.993, 7.478], [3.628, 3.132, 5.444], [2.06, 7.219, 11.972], [9.87, 3.01, 11.292], [8.282, 10.338, 16.137], [6.763, 6.057, 17.859], [1.202, 9.896, 5.837], [1.726, 8.403, 5.357], [8.347, 2.825, 10.746], [1.096, 9.805, 7.441], [4.09, 7.516, 8.521], [7.354, 10.024, 5.358], [7.421, 2.637, 12.01], [1.988, 2.932, 10.711], [0.592, 3.676, 10.406], [10.402, 6.494, 5.624], [4.134, 9.716, 23.252], [9.391, 9.711, 23.264], [5.28, 0.963, 23.686], [3.212, 9.748, 19.504], [3.167, 7.786, 16.138], [0.354, 2.711, 21.867], [4.107, 6.118, 17.831], [5.606, 6.214, 21.867], [5.277, 4.465, 23.681], [2.992, 5.944, 14.301], [4.13, 6.212, 23.251], [8.136, 2.711, 21.681], [2.757, 9.791, 15.924], [1.472, 0.963, 22.149], [6.859, 4.48, 20.081], [2.76, 5.775, 16.264], [1.802, 2.639, 18.047], [7.846, 6.227, 19.506], [0.357, 9.712, 21.869], [8.132, 6.214, 21.68], [4.22, 9.918, 17.472], [9.275, 4.816, 19.096], [4.376, 2.704, 17.904], [1.466, 7.961, 22.145], [5.38, 4.442, 18.028], [3.18, 2.587, 19.558], [6.933, 8.03, 20.042], [2.84, 0.967, 23.624], [0.585, 0.921, 18.022], [0.034, 7.957, 23.679], [3.096, 6.32, 19.589], [5.276, 7.963, 23.682], [4.341, 0.886, 19.779], [7.026, 0.743, 15.632], [8.095, 0.963, 23.642], [3.734, 7.844, 13.901], [4.131, 2.712, 23.254], [7.019, 3.102, 17.927], [2.879, 6.209, 21.662], [9.93, 2.463, 18.723], [1.468, 4.461, 22.147], [2.885, 9.723, 21.664], [1.632, 4.403, 20.022], [5.612, 9.716, 21.872], [8.172, 2.952, 19.499], [1.545, 6.176, 18.127], [2.837, 4.464, 23.62], [9.388, 2.708, 23.264], [0.352, 6.21, 21.864], [10.088, 9.948, 19.08], [8.091, 7.963, 23.637], [6.722, 4.463, 22.163], [0.033, 4.46, 23.681], [7.572, 9.56, 17.5], [2.884, 2.71, 21.663], [1.584, 0.975, 15.991], [2.837, 7.965, 23.614], [7.402, 0.953, 19.786], [8.229, 9.533, 19.524], [9.732, 6.49, 13.861], [9.386, 6.209, 23.263], [1.183, 4.408, 16.258], [8.09, 4.462, 23.637], [8.14, 9.72, 21.681], [0.574, 4.24, 18.358], [0.038, 0.96, 23.684], [1.686, 7.967, 20.026], [6.726, 0.964, 22.166], [1.745, 0.921, 19.947], [5.611, 2.713, 21.873], [6.721, 7.964, 22.164], [0.213, 7.814, 16.376], [0.484, 8.076, 18.321], [1.032, 2.718, 15.048], [5.508, 7.886, 16.986], [1.784, 8.837, 14.26], [9.22, 7.63, 19.076], [4.181, 4.484, 19.708], [9.73, 2.932, 14.597], [4.605, 7.282, 12.154], [10.321, 8.176, 14.492], [8.72, 9.328, 14.952], [9.541, 0.64, 16.725], [5.862, 1.039, 17.811], [6.65, 3.759, 14.573], [4.42, 4.559, 16.075], [5.366, 6.979, 14.787], [1.801, 9.659, 17.888], [4.19, 8.016, 19.533], [6.055, 1.658, 13.675], [8.612, 4.546, 13.459], [0.279, 9.133, 11.895], [5.068, 4.906, 14.148], [4.285, 9.744, 14.638]]}, "run_times": ["melt and quench of 2 cells with the learned potential PET-MAD, 64 runs (166 atoms): 2,901 to 5,282 s each on 4 vCPUs (AMD EPYC, Intel Xeon).", "r²SCAN relaxation, 128 runs (166 atoms): 140 to 1,942 s each on 16 vCPUs (AMD EPYC, Intel Xeon).", "HSE06 single point, 4 runs (166 atoms): 425 to 568 s each on 16 vCPUs (AMD EPYC)."]}